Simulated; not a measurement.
{"property": "hyperfine couplings of a paramagnetic defect, as ESR and ENDOR would see them", "host": "4H-SiC", "formula": "SiC", "defect": "N on a site of C next to an interstitial N", "symbol": "N_C–N_i", "charge": 1, "spin_S": "1/2", "lies_on": "the quasi-cubic site of C", "method": "Every coupling is calculated by DFT, and not measured, in the plane-wave PAW program VASP 6.6.1 (a patched build), with the tensors as in Szász, Hornos, Marsman and Gali (Phys. Rev. B 88, 075202). Each is under its method's name: the screened hybrid HSE06; DD-PBE0, an unscreened hybrid with a share of 1/ε∞ = 0.151 of exact exchange (with ε∞ from r²SCAN in our DFT code); the meta-GGA r²SCAN; or the GGA PBEsol. With less exact exchange a trapped carrier tends to spread further. The cell has 160 sites, on r²SCAN's lattice from our DFT code, with the Γ point alone, a cutoff of 400 eV and the PAW files C, N and Si_GW. The starting structure and the spin came from an earlier search over sites, shapes and spins, in r²SCAN and HSE06 in our DFT code. HSE06 relaxed it at that spin, aiming at forces under 0.05 eV/Å. Each method was then made self-consistent at that one structure and spin, from HSE06's orbitals. To show the one k-point's error, which is probably smaller in the hybrids, PBEsol was also run on a 2×2×2 Monkhorst–Pack mesh. The contact term includes VASP's perturbative term for the core's polarisation at C and N, which VASP finds with a GGA's potential in every method. It leaves out the frozen core's polarisation at Si. The calculation is scalar-relativistic, with no spin–orbit coupling, and so has no g shift and no orbital term. It has no vibrations either. Nuclear spins, moments and abundances are from EasySpin's table, after Stone (IAEA INDC(NDS)-0658 and 0650).", "lab_check": "For nuclei other than transition-metal guests' own, the method passed its check against 73 measured couplings of 45 centres: HSE06's median error in a coupling's size was 7%, with 65 within 30%. DD-PBE0's was 7%, r²SCAN's 10% and PBEsol's 19%. HSE06's median error in 16 measured quadrupole couplings' sizes was 8%, and 58 of 71 centres had the point group of their source's model. Signs weren't checked, and many of the measured values were read from abstracts or from others' tables. Another 8 measured centres have no finished calculation.", "known_error": "In tests in HSE06 on a few centres, the largest coupling of the atom with the most spin changed by up to 7% in a cell twice as large (5 centres, in SiC, AlN, Si₃N₄ and HfO₂), by up to 3% with a higher cutoff and finer grids (9 centres), and by under 1% when relaxed further (10). In the first two of those tests, weaker couplings changed by up to 11% and 6%. All of those were at the Γ point. For five more centres in smaller cells of InGaZnO₄, In₂O₃ and ZnO, three of them at a mean-value point, the higher cutoff and finer grids changed none by over 4%. In narrower gaps the spin reaches further, and the errors are larger: for Se⁺ in Si, in PBEsol, 512 sites on a mesh changed the nearest Si's coupling by about 20%, and a weaker one by over a factor of two. Each PAW file was tested on a few small radicals or free ions, against all-electron X2C in PySCF in the same functional, with the coupling's operator by our own code. Each isotope below has VASP's error in a for the worst test with s-like spin, and for the worst with pure p or d spin, whose a comes from polarisation alone, where there was such a test. Those errors are percentages of the all-electron HSE06 value, and a positive one lies on the side away from zero. With p or d spin, much of r²SCAN's and PBEsol's difference from HSE06 in a is this error in the core's treatment, so b and the atoms' spins compare the functionals more fairly. The field gradients weren't tested in that way. Quadrupole couplings of B, Zn, Ga, Ge and In may be somewhat off. Searching 61 defects again, with three times the random moves, found a lower state at 7 of their 183 stable charges (4%).", "definitions": "Couplings are for H = S·A·I, with the state's whole spin S, and include the sign of the isotope's magnetic moment. The isotropic part a is the contact term. The axial part b is half of the dipolar principal value of largest size, so an axial tensor has a + 2b along its axis and a − b across it. At g = 2, 28.0 MHz splits a line by 1 mT. Vzz is the electric field gradient's principal value of largest size, and η is |Vxx − Vyy|/|Vzz|. In the methods other than HSE06, b and Vzz are from the principal values whose axes lie nearest to HSE06's. An atom's spin is the net spin, in electrons, of all the space that is nearer to it than to any other atom, so a vacancy's is shared among its neighbours. The parts by angular momentum are those within its PAW sphere, which misses much of a diffuse orbital and can take in some of a neighbour's. Places are in Å from the defect's middle. They and the axes are in the Cartesian frame of the primitive cell below. A small v is a vacancy.", "structure_in_HSE06": {"in_words": "One N lies on a 4-fold site of C, with 4 Si at 1.85 to 1.92 Å. One N lies 0.82 Å from a 4-fold site of C, with 1 C at 1.38 Å and 2 Si at 1.67 to 1.72 Å. Those two atoms are 2.49 Å apart. Of the host's other atoms, these have drawn apart: C–Si from 1.88 to 2.51 Å.", "atoms_as_element_x_y_z_spin": ["N 0.00 0.62 -1.08 0.01", "N 0.00 -0.62 1.08 0.07", "C 0.00 -1.76 1.86 0.66", "Si 0.00 -1.15 -0.51 0.03", "Si 0.00 0.74 2.14 0.02", "Si 0.00 0.56 -2.93 0.00", "Si -1.56 1.45 -0.33 0.00", "Si 1.56 1.45 -0.33 0.00"]}, "spin_on_all_atoms_by_element": {"HSE06": {"C": 0.8, "N": 0.08, "Si": 0.12}, "DD-PBE0": {"C": 0.79, "N": 0.08, "Si": 0.13}, "r²SCAN": {"C": 0.81, "N": 0.08, "Si": 0.11}, "PBEsol": {"C": 0.76, "N": 0.09, "Si": 0.15}, "PBEsol on the mesh": {"C": 0.76, "N": 0.09, "Si": 0.15}}, "isotopes": {"¹⁴N": {"I": "1", "γ/2π_MHz/T": 3.078, "Q_barn": 0.02044, "natural_abundance_percent": 99.632, "tests_on_radicals": {"with s-like spin": {"all_electron_a_in_HSE06_MHz": 127, "VASP's_error_percent": {"HSE06": 2, "r²SCAN": 13, "PBEsol": 5}}, "with pure p spin": {"all_electron_a_in_HSE06_MHz": 26.2, "VASP's_error_percent": {"HSE06": 6, "r²SCAN": 67, "PBEsol": 22}}, "VASP's_error_in_b_in_HSE06_percent": 3}}, "¹³C": {"I": "1/2", "γ/2π_MHz/T": 10.708, "natural_abundance_percent": 1.07, "tests_on_radicals": {"with s-like spin": {"all_electron_a_in_HSE06_MHz": 288, "VASP's_error_percent": {"HSE06": 1, "r²SCAN": 9, "PBEsol": 5}}, "with pure p spin": {"all_electron_a_in_HSE06_MHz": 83.2, "VASP's_error_percent": {"HSE06": 5, "r²SCAN": 40, "PBEsol": 19}}, "VASP's_error_in_b_in_HSE06_percent": 3}}, "²⁹Si": {"I": "1/2", "γ/2π_MHz/T": -8.465, "natural_abundance_percent": 4.6832, "tests_on_radicals": {"with s-like spin": {"all_electron_a_in_HSE06_MHz": -416, "VASP's_error_percent": {"HSE06": 1, "r²SCAN": -5, "PBEsol": 2}}, "with pure p spin": {"all_electron_a_in_HSE06_MHz": -145, "VASP's_error_percent": {"HSE06": 3, "r²SCAN": -15, "PBEsol": 8}}, "VASP's_error_in_b_in_HSE06_percent": -1}}}, "about_the_shells": "No symmetry was imposed on the runs. The approximate point group has those of the crystal's operations that keep the nearby atoms within 0.07 Å (0.2 Å in a flexible network, if its bonds match), and the main spins and their couplings within 15%, in HSE06 or on a mesh if one was run. Spins and tensors are averaged over it, since the supercell and its k-point often have less symmetry than the defect. Where they split like nuclei by more than that, the group found is too low. A shell is the nuclei of one element that lie about as far from the defect's middle and whose principal values match within about 5% of the largest, by symmetry or by chance. Its values are their mean, and its place, neighbours and axis are those of one of them. Only the defect's own atoms, those with the most spin and the most strongly coupled are given, and none that lies nearly as close to the defect's image in the next cell. The values are for one frozen structure, whose spin can be gathered on fewer atoms than ESR finds. A real centre that hops or tunnels between like distortions shows their average, and one on another of the host's sites may differ.", "approximate_point_group": "Cs", "shells": [{"nucleus": "¹⁴N", "count": 1, "role": "the defect's own", "place_Å": "0.00 0.62 -1.08", "from_the_nearest_atom_with_the_most_spin_Å": 3.78, "neighbours": "4 Si at 1.85 to 1.92 Å", "spin_on_each_atom": {"HSE06": 0.012, "DD-PBE0": 0.012, "r²SCAN": 0.012, "PBEsol": 0.014, "PBEsol on the mesh": 0.014}, "spin_in_its_sphere_in_HSE06": {"s": 0.002, "p": 0.007}, "isotropic_a_MHz": {"HSE06": 7.1, "DD-PBE0": 7.66, "r²SCAN": 7.81, "PBEsol": 9.41, "PBEsol on the mesh": 8.36}, "core's_part_of_a_in_HSE06_MHz": -0.42, "axial_b_MHz": {"HSE06": 0.63, "DD-PBE0": 0.65, "r²SCAN": 0.64, "PBEsol": 0.67, "PBEsol on the mesh": 0.7}, "principal_values_in_HSE06_MHz": [8.37, 6.48, 6.46], "axis_of_b_in_HSE06": "0.00 0.82 -0.58", "quadrupole_coupling_eQVzz/h_MHz": {"HSE06": -0.98, "DD-PBE0": -0.97, "r²SCAN": -1.0, "PBEsol": -0.92, "PBEsol on the mesh": -0.94}, "η_in_HSE06": 0.39}, {"nucleus": "¹⁴N", "count": 1, "role": "the defect's own", "place_Å": "0.00 -0.62 1.08", "from_the_nearest_atom_with_the_most_spin_Å": 1.38, "neighbours": "1 C at 1.38 Å and 2 Si at 1.67 to 1.72 Å", "spin_on_each_atom": {"HSE06": 0.069, "DD-PBE0": 0.071, "r²SCAN": 0.069, "PBEsol": 0.075, "PBEsol on the mesh": 0.077}, "spin_in_its_sphere_in_HSE06": {"p": 0.038}, "isotropic_a_MHz": {"HSE06": -2.41, "DD-PBE0": -2.46, "r²SCAN": 1.96, "PBEsol": -2.7, "PBEsol on the mesh": -2.48}, "core's_part_of_a_in_HSE06_MHz": -3.34, "axial_b_MHz": {"HSE06": 4.35, "DD-PBE0": 4.34, "r²SCAN": 4.23, "PBEsol": 4.25, "PBEsol on the mesh": 4.45}, "principal_values_in_HSE06_MHz": [-6.87, -6.67, 6.29], "axis_of_b_in_HSE06": "0.00 0.64 0.77", "quadrupole_coupling_eQVzz/h_MHz": {"HSE06": -3.39, "DD-PBE0": -3.35, "r²SCAN": -3.37, "PBEsol": -3.1, "PBEsol on the mesh": -3.12}, "η_in_HSE06": 0.31}, {"nucleus": "¹³C", "count": 1, "role": "the one with the most spin in HSE06", "place_Å": "0.00 -1.76 1.86", "neighbours": "1 N at 1.38 Å and 2 Si at 1.80 Å", "spin_on_each_atom": {"HSE06": 0.662, "DD-PBE0": 0.643, "r²SCAN": 0.661, "PBEsol": 0.588, "PBEsol on the mesh": 0.588}, "spin_in_its_sphere_in_HSE06": {"s": 0.021, "p": 0.346}, "isotropic_a_MHz": {"HSE06": 64.8, "DD-PBE0": 57.5, "r²SCAN": 114, "PBEsol": 45.8, "PBEsol on the mesh": 45.8}, "core's_part_of_a_in_HSE06_MHz": -73.6, "axial_b_MHz": {"HSE06": 63.8, "DD-PBE0": 62.6, "r²SCAN": 66.2, "PBEsol": 56.7, "PBEsol on the mesh": 56.7}, "principal_values_in_HSE06_MHz": [192, 2.22, -0.13], "axis_of_b_in_HSE06": "0.00 0.59 0.81"}, {"nucleus": "²⁹Si", "count": 1, "place_Å": "0.00 -1.15 -0.51", "from_the_nearest_atom_with_the_most_spin_Å": 2.45, "neighbours": "2 N at 1.67 to 1.85 Å and 2 C at 1.86 Å", "spin_on_each_atom": {"HSE06": 0.03, "DD-PBE0": 0.031, "r²SCAN": 0.029, "PBEsol": 0.033, "PBEsol on the mesh": 0.033}, "spin_in_its_sphere_in_HSE06": {"s": 0.011, "p": 0.007, "d": 0.008}, "isotropic_a_MHz": {"HSE06": -101, "DD-PBE0": -103, "r²SCAN": -106, "PBEsol": -108, "PBEsol on the mesh": -102}, "axial_b_MHz": {"HSE06": -3.53, "DD-PBE0": -3.45, "r²SCAN": -3.57, "PBEsol": -3.11, "PBEsol on the mesh": -3.22}, "principal_values_in_HSE06_MHz": [-109, -98.5, -97.3], "axis_of_b_in_HSE06": "0.00 0.63 0.78"}, {"nucleus": "²⁹Si", "count": 1, "place_Å": "0.00 0.74 2.14", "from_the_nearest_atom_with_the_most_spin_Å": 2.51, "neighbours": "1 N at 1.72 Å and 3 C at 1.84 to 1.90 Å", "spin_on_each_atom": {"HSE06": 0.022, "DD-PBE0": 0.022, "r²SCAN": 0.021, "PBEsol": 0.024, "PBEsol on the mesh": 0.024}, "spin_in_its_sphere_in_HSE06": {"s": 0.008, "p": 0.009, "d": 0.008}, "isotropic_a_MHz": {"HSE06": -70.4, "DD-PBE0": -71.9, "r²SCAN": -74.4, "PBEsol": -75.3, "PBEsol on the mesh": -69.0}, "axial_b_MHz": {"HSE06": -4.54, "DD-PBE0": -4.57, "r²SCAN": -4.53, "PBEsol": -4.47, "PBEsol on the mesh": -4.47}, "principal_values_in_HSE06_MHz": [-79.5, -65.9, -65.9], "axis_of_b_in_HSE06": "0.00 0.83 0.56"}, {"nucleus": "²⁹Si", "count": 2, "place_Å": "-1.65 -2.32 2.31", "from_the_nearest_atom_with_the_most_spin_Å": 1.8, "neighbours": "4 C at 1.80 to 1.88 Å", "spin_on_each_atom": {"HSE06": 0.008, "DD-PBE0": 0.009, "r²SCAN": 0.004, "PBEsol": 0.012, "PBEsol on the mesh": 0.012}, "spin_in_its_sphere_in_HSE06": {"s": -0.004, "p": -0.011, "d": 0.012}, "isotropic_a_MHz": {"HSE06": 34.4, "DD-PBE0": 31.3, "r²SCAN": 36.2, "PBEsol": 25.3, "PBEsol on the mesh": 25.2}, "axial_b_MHz": {"HSE06": 0.95, "DD-PBE0": 0.81, "r²SCAN": 1.11, "PBEsol": 0.59, "PBEsol on the mesh": 0.62}, "principal_values_in_HSE06_MHz": [36.3, 33.7, 33.1], "axis_of_b_in_HSE06": "0.87 0.38 -0.31"}, {"nucleus": "¹³C", "count": 2, "place_Å": "1.57 -4.02 1.59", "from_the_nearest_atom_with_the_most_spin_Å": 2.77, "neighbours": "4 Si at 1.85 to 1.89 Å", "spin_on_each_atom": {"HSE06": 0.025, "DD-PBE0": 0.025, "r²SCAN": 0.025, "PBEsol": 0.028, "PBEsol on the mesh": 0.03}, "spin_in_its_sphere_in_HSE06": {"s": 0.003, "p": 0.012}, "isotropic_a_MHz": {"HSE06": 16.0, "DD-PBE0": 15.5, "r²SCAN": 17.1, "PBEsol": 14.5, "PBEsol on the mesh": 15.1}, "core's_part_of_a_in_HSE06_MHz": -2.13, "axial_b_MHz": {"HSE06": 2.69, "DD-PBE0": 2.76, "r²SCAN": 2.85, "PBEsol": 2.94, "PBEsol on the mesh": 3.12}, "principal_values_in_HSE06_MHz": [21.4, 13.4, 13.3], "axis_of_b_in_HSE06": "-0.38 0.92 0.04"}, {"nucleus": "¹³C", "count": 2, "place_Å": "1.58 -2.19 4.17", "from_the_nearest_atom_with_the_most_spin_Å": 2.83, "neighbours": "4 Si at 1.86 to 1.89 Å", "spin_on_each_atom": {"HSE06": 0.024, "DD-PBE0": 0.025, "r²SCAN": 0.025, "PBEsol": 0.028, "PBEsol on the mesh": 0.027}, "spin_in_its_sphere_in_HSE06": {"s": 0.003, "p": 0.013}, "isotropic_a_MHz": {"HSE06": 14.6, "DD-PBE0": 14.1, "r²SCAN": 16.0, "PBEsol": 13.2, "PBEsol on the mesh": 12.8}, "core's_part_of_a_in_HSE06_MHz": -2.3, "axial_b_MHz": {"HSE06": 2.7, "DD-PBE0": 2.77, "r²SCAN": 2.85, "PBEsol": 2.98, "PBEsol on the mesh": 2.89}, "principal_values_in_HSE06_MHz": [20.0, 12.0, 11.8], "axis_of_b_in_HSE06": "0.30 -0.17 0.94"}], "agreement_between_methods": {"about": "Each is against HSE06. The overlap is 1 − Σ|s − s′|/Σ(|s| + |s′|) over all atoms, and is 1 where their spins are the same. The counts and the mean are over the shells above that have a principal value of 5 MHz or more in HSE06, and the mean is of the changes' sizes, in the principal value whose axis lies nearest to that of HSE06's largest.", "DD-PBE0": {"overlap_of_the_atoms'_spins": 0.98, "shells_with_the_same_sign_of_a": "8 of 8", "same_strongest_shell": true, "mean_change_in_the_largest_principal_value_percent": 4}, "r²SCAN": {"overlap_of_the_atoms'_spins": 0.99, "shells_with_the_same_sign_of_a": "7 of 8", "same_strongest_shell": true, "mean_change_in_the_largest_principal_value_percent": 17}, "PBEsol": {"overlap_of_the_atoms'_spins": 0.93, "shells_with_the_same_sign_of_a": "8 of 8", "same_strongest_shell": true, "mean_change_in_the_largest_principal_value_percent": 12}}, "host_crystal": {"space_group": "P6_3mc", "primitive_cell_Å": ["3.0779 0.0000 0.0000", "-1.5390 2.6655 0.0000", "0.0000 0.0000 10.0772"], "supercell_matrix": [[0, 4, 0], [2, -1, -1], [-5, -2, 0]], "nearest_image_Å": 12.3}, "run_times": ["a rough start in PBEsol or PBEsol+U, an HSE06 relaxation, and the couplings in HSE06 and then in the three other methods, and in PBEsol on a mesh, in VASP (161 atoms): 4,324 s on 16 vCPUs (AMD EPYC)."]}